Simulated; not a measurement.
{"formula": "CuAlF6", "space_group": "R-3", "property": "refractive index and optical absorption", "method": {"name": "r²SCAN by independent particles, moved to HSE06's gap, without excitons, local fields, phonons or spin–orbit coupling", "program": "dft", "known_error": "We have no test on magnets, and in our tests on 54 other crystals with direct gaps over 1.2 eV, it missed the refractive index measured below the gap by 3% on average."}, "notes": ["In a magnet one shift for all transitions is crude, and those within an ion's own shell, which colour many such crystals, are missing.", "The onsets share the error of HSE06's gap. In our tests on 44 magnetic insulators of 3d metals, HSE06 missed the measured gap, mostly an edge of absorption, by 0.7 eV on average, and was usually too wide.", "Coordinates of k are in the reciprocal axes of the conventional cell.", "The remaining notes are on the crystal's structure and ground state.", "r²SCAN can choose the wrong magnetic order, or give one to a crystal that really has none."], "caution": "The crystal's structure or ground state is in some doubt; see the notes after the results.", "structure": {"cell": {"a": 4.801, "c": 12.782}, "sites": [["Cu", "3a", 0, 0, 0], ["Al", "3b", 0, 0, 0.5], ["F", "18f", 0.0078, 0.3796, 0.248]], "relaxed_in": "r²SCAN", "starting_structure": "a calculated one from the Alexandria database"}, "values": {"refractive_index_at_long_wavelengths": 1.65, "electronic_permittivity": 2.72, "refractive_index_at_589_nm": 1.71, "refractive_index_at_589_nm_by_polarisation": {"across c": 1.7, "along c": 1.72}, "birefringence_at_long_wavelengths": 0.018, "birefringence_at_589_nm": 0.023, "abbe_number": 14, "onset_of_direct_absorption_at_1_per_μm_eV": 3.88, "onset_above_band_gap_eV": 0.06, "onset_of_direct_absorption_at_10_per_μm_eV": 4.02, "direct_absorption_at_589_nm_per_μm": 0, "efficiency_of_an_ideal_solar_cell_0.5_μm_thick_by_direct_absorption_percent": 0.1}, "ground_state": {"method": "r²SCAN", "program": "dft", "energy_above_hull_meV_per_atom": 37, "magnetic_order": "ferromagnetic"}, "notes_on_the_results": {"notes": ["Every transition is moved up by 1.84 eV, which makes the least direct gap 3.85 eV, as in HSE06. The band gap in HSE06 is 3.82 eV, and without a phonon or the flip of a spin nothing is absorbed between the two.", "The transition across r²SCAN's least direct gap, at the zone-boundary point k = (0, 0.5, 1), is forbidden or nearly so: its Kane energy 2|p|²/m is under 0.01 eV. No transition at that point up to 3.0 eV higher has a mean Kane energy of 1 eV.", "Up to 11 eV, the mean ε₂, smoothed by 0.1 eV, has peaks of 4.8 at 4.6 eV and 2.9 at 6.8 eV.", "The remaining notes are on the crystal's structure and ground state.", "Without a U, the gap in r²SCAN of a compound with moments on an open d shell can be several times too narrow."]}, "run_times": {"this_property": ["HSE06 single point with band energies (8 atoms, 98 k-points, bands at 4 k-points, spin-polarised): 21 s on 16 vCPUs (AMD EPYC).", "r²SCAN single point with independent-particle optics (8 atoms, 8×8×8 k-mesh, 54 bands, k·p interpolation between the k-points, spin-polarised): 48 s on 4 vCPUs (AMD EPYC).", "r²SCAN single point with independent-particle optics (8 atoms, 8×8×8 k-mesh, 1 k-point for the optics, 12 empty bands, spin-polarised): 35 s on 4 vCPUs (AMD EPYC).", "Together these used 11 vCPU-minutes."]}}